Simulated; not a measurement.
{"formula": "Ba2Ca3Bi4", "space_group": "P2_1/c", "property": "Seebeck coefficient against doping and temperature", "of": {"carriers": "holes"}, "method": {"name": "Boltzmann equation at a constant relaxation time, on HSE06's bands with spin–orbit coupling, as our own script fitted them to its levels and r²SCAN's", "program": "The DFT code and BoltzTraP2 26.3.1", "known_error": "In our tests on 16 doped crystals with gaps under 1 eV in r²SCAN, it missed 66 measured coefficients by 20 μV/K in the median, and nine in ten by under 70. Our checks add no k-points between the lines that a note describes, so a value can occasionally be off by several times what they show, above all where many bands cross near an edge, as in a supercell."}, "notes": ["The undoped values hang on the gap, and the coefficient above all on the assumption that electrons and holes have the same relaxation time. At 300 K they hold only for a perfect crystal, since a real one's defects can outnumber so few carriers.", "Each mass is that of one parabolic band with as many holes and the same conductivity or Seebeck coefficient. Those are of the holes alone, and count the undoped crystal's own among them.", "The values without an axis are for grains of all orientations side by side. In so low a symmetry the axes are the conductivity's principal ones, which are found anew at each doping and temperature.", "While one sign of carrier conducts, the coefficient depends on how the relaxation time changes with energy, and not on its length. The second set of values has scattering in proportion to the density of states, which in doped crystals missed measurements by more, nearly always falling short, and sometimes had the wrong sign.", "The highest power factor is sought among the dopings of 10¹⁷ to 10²¹ per cm³ that give the coefficient the carriers' own sign, and leave the Fermi level within 0.5 eV of the gap.", "Doping only moves the Fermi level in the static crystal's bands, which is crude at 10²¹ per cm³. Phonon drag and polarons are left out, and whether the crystal can be so doped or so heated isn't calculated.", "The remaining notes are on the crystal's structure and ground state.", "The ground state's two gaps alone don't show whether spin–orbit coupling has inverted the bands.", "Without spin–orbit coupling, the gap in r²SCAN+rVV10 of a compound of Pb, Bi or Po can be far wider than the real one, as it is in PbTe and Bi₂Te₃.", "With spin–orbit coupling a gap in r²SCAN+rVV10 is usually too narrow, unless the bands are inverted, so it needn't be nearer the real one than the gap without."], "caution": "Some of these results are doubtful; see the notes after them.", "structure": {"cell": {"a": 8.363, "b": 9.279, "c": 8.704, "beta": 108.44}, "sites": [["Ba", "4e", 0.305, 0.1789, 0.445], ["Ca", "2a", 0, 0, 0], ["Ca", "4e", 0.2331, 0.64, 0.2166], ["Bi", "4e", 0.0165, 0.6469, 0.8401], ["Bi", "4e", 0.4138, 0.5404, 0.6326]], "relaxed_in": "r²SCAN+rVV10", "starting_structure": "a calculated one from the Alexandria database"}, "values": {"net_doping_per_cm3": [1e+18, 1e+19, 1e+20, 1e+21], "seebeck_coefficient_microvolt_per_K": {"300 K": [475, 283, 106, 12], "600 K": [194, 301, 161, 26], "900 K": [140, 168, 183, 41]}, "seebeck_coefficient_with_scattering_by_density_of_states_microvolt_per_K": {"300 K": [386, 208, 81, -20], "600 K": [208, 265, 127, -27], "900 K": [176, 186, 149, -18]}, "seebeck_coefficient_by_axis_microvolt_per_K": {"best conducting": {"300 K": [486, 292, 110, 11], "600 K": [326, 331, 162, 23], "900 K": [244, 249, 190, 36]}, "second": {"300 K": [477, 287, 114, 10], "600 K": [197, 311, 168, 21], "900 K": [140, 178, 190, 36]}, "third": {"300 K": [431, 242, 64, 33], "600 K": [-117, 145, 121, 77], "900 K": [-122, -94, 110, 100]}}, "conductivity_over_relaxation_time_1e18_per_ohm_m_s": {"300 K": [0.06, 0.59, 5.3, 21], "600 K": [0.29, 0.59, 4.6, 21], "900 K": [1.3, 1.5, 4.0, 19]}, "conductivity_over_relaxation_time_by_axis_1e18_per_ohm_m_s": {"best conducting": {"300 K": [0.089, 0.89, 8.6, 34], "600 K": [0.39, 0.9, 7.4, 32], "900 K": [1.8, 2.1, 6.4, 30]}, "second": {"300 K": [0.062, 0.61, 5.8, 26], "600 K": [0.31, 0.64, 5.2, 25], "900 K": [1.5, 1.6, 4.6, 22]}, "third": {"300 K": [0.028, 0.26, 1.7, 4.0], "600 K": [0.17, 0.22, 1.2, 4.4], "900 K": [0.72, 0.7, 1.1, 4.7]}}, "undoped_seebeck_coefficient_microvolt_per_K": {"300 K": 69, "600 K": 157, "900 K": 137}, "undoped_seebeck_coefficient_with_scattering_by_density_of_states_microvolt_per_K": {"300 K": null, "600 K": 183, "900 K": 174}, "undoped_seebeck_coefficient_by_axis_microvolt_per_K": {"best conducting": {"300 K": 337, "600 K": 310, "900 K": 244}, "second": {"300 K": 50, "600 K": 149, "900 K": 135}, "third": {"300 K": -271, "600 K": -146, "900 K": -124}}, "undoped_conductivity_over_relaxation_time_1e18_per_ohm_m_s": {"300 K": 0.0042, "600 K": 0.27, "900 K": 1.3}, "undoped_conductivity_over_relaxation_time_by_axis_1e18_per_ohm_m_s": {"best conducting": {"300 K": 0.0047, "600 K": 0.35, "900 K": 1.8}, "second": {"300 K": 0.0043, "600 K": 0.3, "900 K": 1.5}, "third": {"300 K": 0.0035, "600 K": 0.17, "900 K": 0.72}}, "undoped_carriers_of_each_sign_per_cm3": {"300 K": 3.8e+16, "600 K": 3.9e+18, "900 K": 2.5e+19}, "fermi_level_below_the_valence_band_top_eV": {"300 K": [-0.07, 0.0, 0.09, 0.37], "600 K": [-0.13, -0.08, 0.06, 0.35], "900 K": [-0.11, -0.09, 0.02, 0.33]}, "conductivity_mass_in_electron_masses": {"300 K": [0.47, 0.48, 0.53, 1.3], "600 K": [0.56, 0.57, 0.61, 1.4], "900 K": [0.69, 0.7, 0.74, 1.5]}, "seebeck_mass_in_electron_masses": {"300 K": [0.88, 0.89, 0.84, 0.4], "600 K": [0.79, 0.78, 0.73, 0.43], "900 K": [0.71, 0.71, 0.68, 0.46]}, "highest_power_factor_over_relaxation_time_1e10_W_per_m_K2_s": {"300 K": 6.9, "600 K": 12, "900 K": 14}, "doping_at_that_power_factor_per_cm3": {"300 K": 5e+19, "600 K": 9e+19, "900 K": 1e+20}, "seebeck_coefficient_at_that_power_factor_microvolt_per_K": {"300 K": 157, "600 K": 173, "900 K": 160}, "gap_of_these_bands_eV": 0.31}, "ground_state": {"method": "r²SCAN+rVV10", "program": "dft", "energy_above_hull_meV_per_atom": 0, "magnetic_order": "none"}, "notes_on_the_results": {"notes": ["The bands are r²SCAN's, corrected by a fit to HSE06's own levels at 46 k-points. Near the edges the fit misses a point that is left out of it by about 8 meV, on average.", "The bands have a gap of 0.31 eV, against a gap of 0.22 eV in r²SCAN with spin–orbit coupling. HSE06 was made self-consistent on a thin k-mesh, which can widen a narrow gap by about 0.05 eV.", "Within 0.3 eV of their top, the valence bands have maxima at the zone-boundary point k = (0.5, 0, 0) (one valley) and at Γ (one valley, 0.02 eV lower). Here k is in the reciprocal axes of the conventional cell. Valleys with a barrier of under 15 meV between them count as one. Where two bands cross, the interpolation can make the crossing look like a valley.", "The sums count the calculated bands' states within 1.2 eV of the band edges, with BoltzTraP2's limit on the Fermi function's argument (fd._FD_XMAX) set to 60. For the second set, our script finds the mean squared velocity at each energy in bins of 0.005 meV, on up to eight randomly shifted k-meshes.", "BoltzTraP2 interpolated the bands from 1,296 k-points that symmetry leaves distinct, and misses further points near the edges by about 1 meV. The crystal's lattice planes lie up to 9.3 Å apart, so each k-point near a band edge was put on a line of 16 across the zone, at right angles to those planes. As a check, the sums were repeated with lines of half as many, and with a Fourier series that is smoother from one line to the next, each time with other random shifts. That changes the given tables of Seebeck coefficients and conductivities by 3% or less, with a coefficient's size taken as at least 86 μV/K and at most 500. Any that it changes by over 5%, or doesn't give, is null, as is an axis's coefficient wherever its conductivity is. So is any mass or power factor that rests on one, or itself changes by over 10%, or whose best doping isn't settled.", "The undoped crystal's own electrons and holes change the coefficient by 10 μV/K or more up to 10¹⁹ per cm³ at 600 K and up to 10²⁰ at 900 K, and the second set's often at heavier doping and lower temperature too. Those values hang on the gap, and on giving electrons and holes the same relaxation time."]}, "run_times": {"this_property": ["r²SCAN single point (18 atoms, 16 k-points): 17 s on 4 vCPUs (AMD EPYC).", "r²SCAN single point (18 atoms, 60 k-points): 14 s on 16 vCPUs (AMD EPYC).", "r²SCAN single point with band energies, 4 runs (18 atoms, 40 k-points): from 10 s (bands at 11 k-points) to 30 s (bands at 89 k-points) on 16 vCPUs (AMD EPYC), summing to 65 s.", "r²SCAN+SOC single point with band energies, 8 runs (18 atoms, 36 k-points): from 36 s (bands at 31 k-points) to 3.7 min (bands at 49 k-points) on 16 vCPUs, summing to 16 min.", "Gaussian-process model of a hybrid's correction to the bands, 4 runs: 1 s each on 4 vCPUs (AMD EPYC), summing to 4 s.", "HSE06+SOC single point with band energies, 6 runs (18 atoms, 6 k-points, light settings): from 66 s (bands at 6 k-points) to 3.7 min (bands at 9 k-points) on 32 vCPUs, summing to 15 min.", "r²SCAN+SOC single point with band energies, 15 runs (18 atoms, 36 k-points, bands at 70 k-points): 74 s to 9.8 min each on 16 vCPUs (Intel Xeon), summing to 54 min.", "BoltzTraP2, band interpolation and Boltzmann transport, 3 runs (18 atoms, 11 bands): from 10 s (669 irreducible k-points) to 14 s (1,296 irreducible k-points) on 4 vCPUs (AMD EPYC), summing to 37 s.", "BoltzTraP2, band interpolation and search for valleys (18 atoms, 11 bands, 252 irreducible k-points): 4 s on 4 vCPUs (AMD EPYC).", "Together these used 27 vCPU-hours."]}}